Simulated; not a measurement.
{"formula": "Ba2ZnGe2O7", "space_group": "P-42_1m", "property": "point defect", "of": {"defect": "Ba on Zn's site"}, "method": {"name": "r²SCAN supercell at one k-point, searched from several starting structures in PBEsol, corrected for its size, and set against HSE06's band edges", "program": "VASP 6.6.1, with our DFT code for the band edges and the permittivity, and pydefect 0.10.1 for the correction", "known_error": "This sort of defect wasn't checked systematically, but donors' levels deeper than 0.1 eV were 0.4 eV from measured ones on average, and anion vacancies' 0.6 eV; formation energies were 0.5 eV off for Schottky and Frenkel pairs, nearly all in halides, and a like calculation of neutral oxygen vacancies was 0.8 eV off."}, "notes": ["Charges from +2 to −2 were calculated, in a supercell of 48 atoms whose images lie 10.1 Å apart. There, at one mean-value k-point, away from Γ, VASP relaxed 14 defect structures with PBEsol, and then, with r²SCAN, the best at each charge that the defect held. A relaxation stops, often at its first step in the second functional, once it is predicted to gain under 4 meV more in the first or 8 meV in the second, and that gain is counted. One that runs out of steps may have up to 50 meV left. The size correction (after Kumagai and Oba) uses a static permittivity of 7.9 to 9.5 by axis.", "An electron that might trap itself beside it wasn't sought. Only the nearest neighbours are listed, so longer bonds may be left out.", "The remaining notes are on the crystal's structure and ground state.", "The gap in r²SCAN is typically 20 to 30% too narrow, by our tests."], "caution": "Some of these results are doubtful; see the notes after them.", "values": {"stable_charges": null, "transition_levels": null}, "structure": {"cell": {"a": 8.364, "c": 5.574}, "sites": [["Ba", "4e", 0.1652, 0.6652, 0.4924], ["Zn", "2a", 0, 0, 0], ["Ge", "4e", 0.3587, 0.8587, 0.0387], ["O", "2c", 0, 0.5, 0.8421], ["O", "4e", 0.3614, 0.8614, 0.7295], ["O", "8f", 0.0798, 0.183, 0.8134]], "relaxed_in": "r²SCAN", "starting_structure": "a calculated one from the Materials Project"}, "ground_state": {"method": "r²SCAN", "program": "our DFT code", "energy_above_hull_meV_per_atom": 0, "magnetic_order": "none"}, "notes_on_the_results": {"notes": ["The band edges are HSE06's, by our DFT code, 5.0 eV apart. Aligned by the mean electrostatic potential, HSE06's valence-band top lies 0.92 eV below r²SCAN's, and its conduction-band bottom 0.37 eV above r²SCAN's, whose gap is 3.75 eV with the supercell's settings. Unless it is said below, a deep level stays put while those edges move, so its depth changes by that edge's shift.", "The defect's levels aren't settled, since at a charge of +2, +1, −1 and −2 the whole cell rearranged. Started from the same rearrangement, the perfect supercell gains nothing that matters in PBEsol, so the rearrangement is the defect's own, and reaches too far for this cell.", "The study goes on without counting those runs of the defect, so none of the numbers below is settled. That leaves no calculated state at a charge of +2, −1 and −2, though one there may be stable. It may lie far lower, so any formation energy below may be far too high, and any charge beyond those that were calculated is a guess. As the Fermi level rises through the gap, the defect's charge goes from +1 to 0. (+1/0) lies 0.49 eV above the valence-band top and 4.55 eV below the conduction-band bottom: its hole traps itself on a pair of O that were 2.76 Å apart. That comes from the closed shell's own orbital, counted from the band edge, which avoids the self-interaction that spreads such a carrier. This level moves with that edge, so HSE06's shift is no part of its depth. This study doesn't try the perfect crystal, which may trap a hole as deeply by itself.", "At a charge of 0, it has 4 O at 2.46 Å, where Zn had 4 O at 1.97 Å. At a charge of +1 the defect has the trapped hole. It is shared by two O, which close from 2.76 to 2.20 Å and hold 49% and 40% of its orbital. A bond forms between one Ge and one O, which close from 3.76 to 2.13 Å.", "Formation energy, not settled: 2.12 eV with the Fermi level in mid-gap (1.63 eV at the valence-band top and 2.12 eV at the conduction-band bottom), under the conditions of growth that favour the defect most, with chemical potentials, counted from the elements at 0 K, of −3.52 eV for Ba and −0.56 eV for Zn, in equilibrium with solid BaGeO₃ from OQMD and solid Ba₂GeO₄ from the Materials Project. Under the conditions that favour it least, it costs 0.73 eV more.", "At a charge of +1 the defect can capture an electron from the conduction-band bottom, which frees 4.55 eV. Its luminescence isn't settled, since its levels aren't, so these numbers are only for information. The atoms then rearrange, by 17.8 amu^½ Å in mass-weighted distance, and give 2.94 eV to phonons, so the emission peaks at 1.62 eV. Of that relaxation, 0.43 eV is the correction for the cell's size, mostly for the ions' polarisation beyond it. The motion and its forces are only those within the cell. An atom moves by 1.5 Å or more, so that distance is too long if a like site lies nearer. By the forces that set off that motion, the phonons' mean energy is 39 meV, and so the Huang–Rhys factor is 75. That makes the band 0.80 eV wide at half its height in the cold, and 1.00 eV at 300 K. The two states' parabolas cross 0.22 eV up, which is the classical barrier to capture without light. Any error in HSE06's gap passes into these energies.", "At a charge of +2, +1, −1 and −2 at least one starting structure didn't settle, or rearranged the whole cell, and is left out.", "These further numbers aren't settled. A state at a charge of +2 isn't counted, since the whole cell rearranged. If it is counted, then by r²SCAN's own states, at +2 and 0, without the trapped one, (+2/0) lies 0.66 eV above the valence-band top."]}, "run_times": {"this_property": ["Our DFT code, r²SCAN single point (24 atoms, 24 k-points): 20 s on 4 vCPUs (AMD EPYC).", "Our DFT code, HSE06 single point (24 atoms, 16 k-points): 74 s on 16 vCPUs (AMD EPYC).", "Our DFT code, r²SCAN single point with band energies (24 atoms, 54 k-points, bands at 4 k-points): 30 s on 4 vCPUs (AMD EPYC).", "Our DFT code, r²SCAN DFPT Γ-point phonons, permittivity and Born charges with their ground state (24 atoms, 24 k-points, further k-points of its own for the field's response): 79 s on 16 vCPUs (AMD EPYC).", "pydefect, finite-size charge corrections, 14 runs: 2 to 3 s each on 4 vCPUs (AMD EPYC), summing to 33 s.", "Its runs, timed or not, include those on the perfect crystal, and any on an element, but not those behind its hull of competing phases."]}}